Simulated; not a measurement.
{"formula": "AgSnBr3", "space_group": "P2_1/m", "property": "electric field gradients and quadrupole couplings", "method": {"name": "r²SCAN+rVV10", "program": "dft", "known_error": "In our tests on 74 crystals, 83 quadrupole couplings of various elements lay typically 10% from the measured ones, and within 25% four times in five, though small ones can be far off."}, "notes": ["The gradients are for atoms at rest. Vzz is the tensor's principal value of largest size. A coupling is the size of eQVzz/h, for the isotope's tabulated quadrupole moment Q (Stone, IAEA, INDC(NDS)-0833, 2021). A site's number counts its element's sites in the structure's order.", "Spin–orbit coupling is left out, which can move the gradients at and beside Sn. In our tests it moved some heavy elements' by next to nothing, and Bi's in Bi₂Se₃ by over half.", "The remaining notes are on the crystal's structure and ground state.", "r²SCAN+rVV10 puts Cu's and Ag's filled d levels too high, so such a compound's gap is typically 1 to 2 eV too narrow, and can close."], "caution": "The crystal's structure or ground state is in some doubt; see the notes after the results.", "structure": {"cell": {"a": 5.974, "b": 4.185, "c": 11.823, "beta": 101.66}, "sites": [["Ag", "2e", 0.2209, 0.25, 0.4339], ["Sn", "2e", 0.321, 0.25, 0.8101], ["Br", "2e", -0.1433, 0.25, 0.7283], ["Br", "2e", 0.7027, 0.25, 0.4003], ["Br", "2e", 0.7723, 0.25, 1.0443]], "relaxed_in": "r²SCAN+rVV10", "starting_structure": "a calculated one from the Alexandria database"}, "values": {"sites": {"Ag": {"Vzz_1e21_V_per_m2": 4.16, "asymmetry": 0.36}, "Sn": {"Vzz_1e21_V_per_m2": -7.56, "asymmetry": 0.3}, "Br1": {"Vzz_1e21_V_per_m2": 17.8, "asymmetry": 0.3, "Vzz_axis": "towards a neighbouring Sn", "isotope": "79Br", "quadrupole_coupling_size_MHz": 133, "highest_NQR_line_MHz": 67.3}, "Br2": {"Vzz_1e21_V_per_m2": -5.74, "asymmetry": 0.25, "Vzz_axis": "towards a neighbouring Ag", "isotope": "79Br", "quadrupole_coupling_size_MHz": 42.8, "highest_NQR_line_MHz": 21.6}, "Br3": {"Vzz_1e21_V_per_m2": -20.1, "asymmetry": 0.23, "Vzz_axis": "at 87° to its shortest bond (to Sn)", "isotope": "79Br", "quadrupole_coupling_size_MHz": 150, "highest_NQR_line_MHz": 75.7}}}, "ground_state": {"method": "r²SCAN+rVV10", "program": "dft", "energy_above_hull_meV_per_atom": 20, "magnetic_order": "none"}, "notes_on_the_results": {"notes": ["By Löwdin's projections, Br1's p orbital along the axis of Vzz holds 1.66 electrons, and the two across it 1.88 each on average; Br2's p orbital along the axis of Vzz holds 1.88 electrons, and the two across it 1.80 each on average; Br3's p orbital along the axis of Vzz holds 1.91 electrons, and the two across it 1.71 each on average. These counts move charge from anions to cations, so they compare only between sites with like neighbours, and to about 0.03 electron. In our tests such counts followed large changes of a gradient, but not always those of about 10%.", "The remaining notes are on the crystal's structure and ground state.", "The crystal's relaxation moved far from the starting structure."]}, "run_times": {"this_property": ["r²SCAN+rVV10 single point with electric field gradients (10 atoms, 144 k-points): 10 s on 16 vCPUs (Intel Xeon).", "r²SCAN+rVV10 single point (10 atoms, 144 k-points): 8 s on 16 vCPUs (Intel Xeon).", "Together these used 4.8 vCPU-minutes."]}}